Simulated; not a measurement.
{"material": "amorphous Ga₀.₇Hf₀.₃O₁.₂N₀.₃ on GaN", "family": "amorphous insulators on GaN and silicon carbide", "design": {"channel": "GaN", "host": "Ga", "guest": "Hf", "share": 0.3, "nitrogen": 0.2}, "what": "one cell of amorphous Ga₀.₇Hf₀.₃O₁.₂N₀.₃", "formula": "Ga32Hf14N14O55", "method": "Quenched from the melt with the learned potential PET-MAD, which also gave the vibrations, and relaxed with its cell in r²SCAN (our DFT code). The gap with vibrations is from one snapshot, so its difference from the gap at rest is noisy. A gap is at Γ. It passes over one filled level for every 20 anions, and up to as many empty ones that are spread over fewer than ten atoms. The optical permittivity is from r²SCAN in VASP.", "check_against_measurements": {"summary": "Barriers for holes were compared with 18 photoemission values from three groups, mostly of simple oxides on GaN. A change of insulator within one group's values was 0.63 eV off, against 1.03 eV for predicting no change, but among the metal oxides alone it was hardly better than predicting no change. Barriers for electrons failed the same check (1.6 eV off, no better than no change), and oxynitrides, the interface's own dipole and the other properties are unchecked.", "properties": {"barrier for holes": {"bar": "missed, with an error in a change of 0.63 eV, where 0.5 was allowed and predicting no change gives 1.03", "least_change_taken_as_resolved": "0.65 eV"}}, "failed": {"barrier for electrons": "an error in a change of 1.63 eV, against a bar of 0.50 and 1.60 for predicting no change"}}, "known_limit": "Against 12 measured cases on GaN and SiC, ten of this method's conduction edges were within about 0.8 eV, as often high as low. MgO's was about 3 eV too low, and that of an oxide of Al and Ti 1.5 eV too high. So a change in the barrier for electrons between insulators was no better than predicting none.", "caveats": ["By our own rule, a cell is partly crystallised if its cations' strongest Bragg peak is over half a perfect crystal's. Glassy ones have 0.15 to 0.4 of it, and some lie between.", "The hybrid's gaps of these glasses can miss those of real films by about 2 eV either way. Silica's is 9.9 eV against a measured 8.9 (Afanas'ev and Stesmans, 2000), and MgO's barriers on GaN are 2.3 eV for holes and 0.1 for electrons, against a measured 1.2 and 2.8 (Supardan and colleagues, 2019)."], "quench_ps": 14.7, "partly_crystallised": false, "density_g_cm3": 6.683, "optical_permittivity_zz": 4.138, "gap_ev": {"r2scan": 2.919, "hse06": 3.849, "dielectric_dependent_pbe0": 4.51, "dielectric_dependent_pbe0_with_vibrations": 4.307}, "cations": {"Ga": {"anions_around": 4.312, "median_bond_angstrom": 1.908}, "Hf": {"anions_around": 6.571, "median_bond_angstrom": 2.128}}, "largest_force_left_ev_angstrom": 0.047, "structure_from_learned_potential": {"lattice_angstrom": [[11.327, 0.0, 0.0], [0.0, 11.327, 0.0], [0.0, 0.0, 11.327]], "sites_fractional": [["Hf", 0.3416, 0.4409, 0.4686], ["Ga", 0.9101, 0.753, 0.4835], ["Ga", 0.5971, 0.4607, 0.9938], ["Ga", 0.7783, 0.8252, 0.7267], ["Ga", 0.5177, 0.5207, 0.2387], ["O", 0.6482, 0.1372, 0.033], ["O", 0.0163, 0.6627, 0.6046], ["N", 0.8686, 0.1289, 0.4883], ["Ga", 0.6035, 0.8844, 0.8926], ["Hf", 0.3415, 0.8689, 0.8234], ["O", 0.6467, 0.0446, 0.5663], ["O", 0.1582, 0.0796, 0.0497], ["Ga", 0.8786, 0.8797, 0.2043], ["O", 0.6424, 0.4669, 0.3416], ["O", 0.8677, 0.7016, 0.7825], ["O", 0.3198, 0.6512, 0.8006], ["O", 0.8419, 0.2296, 0.7332], ["O", 0.7225, 0.8005, 0.2288], ["O", 0.7971, 0.2489, 0.2208], ["Ga", 0.186, 0.6595, 0.3712], ["O", 0.4699, 0.8994, 0.2286], ["Ga", 0.4272, 0.2628, 0.1389], ["Ga", 0.0898, 0.8879, 0.3374], ["Ga", 0.01, 0.0715, 0.5554], ["O", 0.3599, 0.5962, 0.0795], ["O", 0.4908, 0.7605, 0.8968], ["Hf", 0.7187, 0.2102, 0.5958], ["N", 0.7435, 0.3809, 0.9681], ["O", 0.3457, 0.2541, 0.7901], ["Ga", 0.8608, 0.4629, 0.0708], ["O", 0.8486, 0.7789, 0.0423], ["Ga", 0.9033, 0.2252, 0.3541], ["Ga", 0.769, 0.9753, 0.466], ["O", 0.9409, 0.5661, 0.9818], ["O", 0.5241, 0.4858, 0.8449], ["N", 0.8038, 0.6133, 0.5064], ["N", 0.072, 0.2294, 0.3102], ["Hf", 0.1743, 0.6486, 0.6777], ["O", 0.9149, 0.3965, 0.3839], ["Hf", 0.2075, 0.3163, 0.6818], ["O", 0.2477, 0.8073, 0.323], ["Ga", 0.7409, 0.684, 0.1168], ["O", 0.3699, 0.4892, 0.2991], ["Ga", 0.5857, 0.8057, 0.3189], ["Ga", 0.1668, 0.1765, 0.1812], ["N", 0.0401, 0.8982, 0.1857], ["O", 0.1782, 0.501, 0.0061], ["O", 0.1143, 0.0018, 0.4515], ["N", 0.1847, 0.3633, 0.4846], ["Ga", 0.6463, 0.3105, 0.2691], ["Ga", 0.2585, 0.4704, 0.1528], ["O", 0.3576, 0.4143, 0.6427], ["O", 0.8164, 0.5552, 0.2001], ["O", 0.6536, 0.7127, 0.7062], ["O", 0.5295, 0.2301, 0.5889], ["O", 0.5113, 0.6813, 0.241], ["Ga", 0.4926, 0.8956, 0.5531], ["Hf", 0.494, 0.6399, 0.7484], ["O", 0.1918, 0.8284, 0.7145], ["O", 0.4122, 0.1606, 0.0079], ["O", 0.264, 0.0748, 0.2783], ["O", 0.9083, 0.4604, 0.7628], ["O", 0.9079, 0.1133, 0.9414], ["N", 0.4013, 0.0048, 0.4707], ["N", 0.6042, 0.804, 0.4764], ["Hf", 0.054, 0.4526, 0.8892], ["O", 0.9951, 0.0342, 0.7143], ["O", 0.3808, 0.2585, 0.4189], ["Ga", 0.8616, 0.9491, 0.9589], ["Ga", 0.7765, 0.3688, 0.8014], ["Ga", 0.2415, 0.648, 0.9557], ["N", 0.1068, 0.2693, 0.8385], ["O", 0.5143, 0.5651, 0.5862], ["O", 0.5298, 0.1717, 0.2431], ["O", 0.844, 0.8689, 0.5854], ["O", 0.4812, 0.9888, 0.8463], ["O", 0.8787, 0.8866, 0.373], ["Ga", 0.7997, 0.5127, 0.3676], ["Ga", 0.1328, 0.907, 0.0526], ["Ga", 0.8856, 0.5856, 0.6646], ["Hf", 0.219, 0.1714, 0.4311], ["O", 0.4342, 0.8122, 0.6779], ["N", 0.7453, 0.9352, 0.8411], ["O", 0.8042, 0.0068, 0.1197], ["Hf", 0.5054, 0.3442, 0.7197], ["O", 0.2356, 0.0201, 0.8356], ["N", 0.545, 0.3863, 0.1385], ["N", 0.0166, 0.8808, 0.9261], ["O", 0.6027, 0.2315, 0.8141], ["O", 0.6133, 0.6201, 0.0432], ["O", 0.1483, 0.167, 0.5971], ["O", 0.5827, 0.8856, 0.0536], ["Ga", 0.6434, 0.6594, 0.5437], ["Ga", 0.9758, 0.1727, 0.8053], ["Ga", 0.3448, 0.939, 0.3293], ["Hf", 0.5221, 0.138, 0.434], ["N", 0.2775, 0.8157, 0.0009], ["O", 0.0993, 0.6469, 0.8543], ["O", 0.1441, 0.475, 0.7281], ["O", 0.0444, 0.7361, 0.3927], ["N", 0.2668, 0.3021, 0.1254], ["O", 0.6825, 0.3832, 0.6682], ["O", 0.2542, 0.6072, 0.5112], ["Ga", 0.0812, 0.3958, 0.3585], ["Ga", 0.5362, 0.1286, 0.91], ["O", 0.9597, 0.3364, 0.036], ["O", 0.6558, 0.0118, 0.3413], ["Ga", 0.9583, 0.7187, 0.9201], ["Hf", 0.814, 0.2165, 0.0446], ["Ga", 0.094, 0.9328, 0.7908], ["Hf", 0.6249, 0.0165, 0.1673], ["Hf", 0.2478, 0.1764, 0.9252], ["Hf", 0.4486, 0.7538, 0.082], ["O", 0.144, 0.5271, 0.2729], ["O", 0.6779, 0.2497, 0.4229]]}, "structure_after_r2scan": {"lattice_angstrom": [[11.424, -0.14, -0.053], [-0.14, 11.101, -0.148], [-0.053, -0.148, 11.38]], "sites_fractional": [["Hf", 0.35, 0.4472, 0.4742], ["Ga", 0.9139, 0.7499, 0.4837], ["Ga", 0.5969, 0.4621, 0.9924], ["Ga", 0.7812, 0.824, 0.7252], ["Ga", 0.5173, 0.5193, 0.2403], ["O", 0.6505, 0.1391, 0.0373], ["O", 0.0136, 0.6603, 0.604], ["N", 0.865, 0.1243, 0.4886], ["Ga", 0.6036, 0.8793, 0.887], ["Hf", 0.3432, 0.868, 0.8201], ["O", 0.6445, 0.0359, 0.575], ["O", 0.1584, 0.0781, 0.0478], ["Ga", 0.8832, 0.8856, 0.2027], ["O", 0.6445, 0.4673, 0.3397], ["O", 0.8648, 0.6981, 0.7822], ["O", 0.3177, 0.6521, 0.7949], ["O", 0.8368, 0.2251, 0.7355], ["O", 0.7087, 0.8243, 0.216], ["O", 0.7952, 0.2482, 0.225], ["Ga", 0.187, 0.6563, 0.3707], ["O", 0.4674, 0.8987, 0.2256], ["Ga", 0.4267, 0.2613, 0.1388], ["Ga", 0.094, 0.8827, 0.3348], ["Ga", 0.0037, 0.0649, 0.5556], ["O", 0.3604, 0.594, 0.0823], ["O", 0.489, 0.7552, 0.8916], ["Hf", 0.7178, 0.2077, 0.5951], ["N", 0.7442, 0.3864, 0.9715], ["O", 0.3433, 0.2561, 0.7937], ["Ga", 0.8611, 0.4724, 0.0721], ["O", 0.8504, 0.783, 0.0468], ["Ga", 0.9011, 0.2214, 0.3565], ["Ga", 0.76, 0.9606, 0.4662], ["O", 0.9487, 0.5719, 0.9872], ["O", 0.5266, 0.4899, 0.8419], ["N", 0.8031, 0.6106, 0.5072], ["N", 0.0694, 0.2245, 0.3109], ["Hf", 0.171, 0.6473, 0.6742], ["O", 0.9179, 0.3978, 0.3837], ["Hf", 0.2087, 0.3174, 0.684], ["O", 0.2467, 0.8039, 0.3191], ["Ga", 0.7371, 0.6921, 0.1195], ["O", 0.3728, 0.4876, 0.3039], ["Ga", 0.5829, 0.815, 0.3205], ["Ga", 0.1653, 0.1714, 0.1836], ["N", 0.0435, 0.9029, 0.1859], ["O", 0.1813, 0.4977, 0.0005], ["O", 0.1105, 0.9985, 0.4528], ["N", 0.1889, 0.365, 0.4862], ["Ga", 0.6461, 0.3086, 0.269], ["Ga", 0.2581, 0.4694, 0.1495], ["O", 0.3611, 0.4202, 0.6499], ["O", 0.8145, 0.5658, 0.2029], ["O", 0.6504, 0.7117, 0.7011], ["O", 0.5289, 0.224, 0.5927], ["O", 0.5155, 0.682, 0.2411], ["Ga", 0.5086, 0.9051, 0.5604], ["Hf", 0.4888, 0.6366, 0.7378], ["O", 0.1912, 0.8296, 0.7125], ["O", 0.4117, 0.1573, 0.0071], ["O", 0.263, 0.0725, 0.2813], ["O", 0.9064, 0.4581, 0.7643], ["O", 0.9077, 0.1165, 0.9416], ["N", 0.4074, 0.9988, 0.4709], ["N", 0.6185, 0.8106, 0.4757], ["Hf", 0.051, 0.4534, 0.8871], ["O", 0.9954, 0.0308, 0.7146], ["O", 0.3794, 0.2592, 0.4234], ["Ga", 0.8645, 0.9497, 0.9598], ["Ga", 0.7722, 0.3673, 0.8061], ["Ga", 0.2419, 0.6474, 0.952], ["N", 0.1063, 0.269, 0.8391], ["O", 0.5095, 0.5658, 0.5674], ["O", 0.5287, 0.1735, 0.2434], ["O", 0.8496, 0.8686, 0.5863], ["O", 0.4863, 0.9871, 0.8383], ["O", 0.873, 0.8758, 0.3695], ["Ga", 0.8024, 0.5117, 0.3663], ["Ga", 0.1352, 0.9047, 0.0518], ["Ga", 0.8828, 0.5804, 0.6623], ["Hf", 0.2139, 0.172, 0.4329], ["O", 0.4364, 0.8117, 0.6728], ["N", 0.7471, 0.9316, 0.8439], ["O", 0.8118, 0.0164, 0.1215], ["Hf", 0.5019, 0.3366, 0.7261], ["O", 0.2397, 0.0212, 0.8382], ["N", 0.545, 0.387, 0.1355], ["N", 0.0176, 0.883, 0.9251], ["O", 0.5996, 0.2356, 0.8255], ["O", 0.6117, 0.627, 0.0407], ["O", 0.1445, 0.167, 0.5975], ["O", 0.5737, 0.8963, 0.045], ["Ga", 0.6447, 0.6589, 0.5376], ["Ga", 0.9722, 0.172, 0.8046], ["Ga", 0.346, 0.9373, 0.329], ["Hf", 0.5163, 0.1411, 0.4319], ["N", 0.2792, 0.8151, 0.9987], ["O", 0.0988, 0.6474, 0.8521], ["O", 0.1391, 0.4735, 0.7256], ["O", 0.0453, 0.7305, 0.3914], ["N", 0.2665, 0.2983, 0.1238], ["O", 0.6806, 0.3819, 0.6724], ["O", 0.254, 0.6107, 0.5115], ["Ga", 0.0841, 0.3938, 0.3611], ["Ga", 0.5384, 0.125, 0.9171], ["O", 0.9583, 0.3424, 0.041], ["O", 0.6502, 0.0131, 0.3446], ["Ga", 0.9589, 0.7197, 0.9176], ["Hf", 0.817, 0.2187, 0.0488], ["Ga", 0.0973, 0.9355, 0.7922], ["Hf", 0.6326, 0.0145, 0.1676], ["Hf", 0.2474, 0.1826, 0.9305], ["Hf", 0.4517, 0.753, 0.081], ["O", 0.1463, 0.5225, 0.2702], ["O", 0.6751, 0.2513, 0.4268]]}, "run_times": ["r²SCAN and HSE06 on the channel's crystal in our DFT code (4 atoms): 11 s on 16 vCPUs (Intel Xeon).", "melt, quench and vibrations of the glass with PET-MAD, 6 runs (115 atoms): 919 to 2,031 s each on 4 vCPUs (AMD EPYC, Intel Xeon).", "r²SCAN relaxation of the glass in our DFT code, 6 runs (115 atoms): 330 to 796 s each on 16 vCPUs (Intel Xeon).", "levels of the glass in our DFT code, once with HSE06 and twice with dielectric-dependent PBE0, 6 runs (115 atoms): 589 to 948 s each on 16 vCPUs (Intel Xeon).", "melt and quench of the insulator on the channel with PET-MAD, 10 runs (301 atoms): 1,231 to 2,508 s each on 16 vCPUs (AMD EPYC).", "r²SCAN relaxation of the stack in our DFT code, 10 runs (391 atoms): 452 to 1,225 s each on 16 vCPUs (AMD EPYC, Intel Xeon)."]}